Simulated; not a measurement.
{"formula": "MgSO3", "space_group": "P2_1/c", "property": "orbital make-up of the electronic states", "method": {"name": "r²SCAN, with Löwdin's projections of the states", "program": "our DFT code", "known_error": "In our tests on 61 crystals, our DFT code and VASP agreed within 0.05 eV on a centre and 1 point on a share nine times in ten, but another choice of orbitals often changes a share by 10 to 60% of itself, and typically moves a centre by 0.1 eV, or by 0.3 for an early metal's d and 0.7 for a metal's p."}, "notes": ["Our DFT code projects the states on free atoms' orbitals, made orthogonal by Löwdin's method, and our own script averages over energy, so counts and shares are approximate.", "A shell's centre is the mean energy of the middle 80% of its filled states, over all its element's atoms, and its marks are the means around their 10% and 90% points. Its count includes its share of the bonds, so a formally empty shell has one too.", "What a shell has below the lowest energy that is counted, as in the 2s bands of N, O and F, is left out, so its count can be short.", "Energies are from the valence-band top, and states are counted down to −12 eV. A shell may have gaps between its marks, so its centre is a mean and needn't be a level. Weight in a distant band can pull a mark far out, and the centre too.", "The shares of the highest filled and the lowest empty state are means over any states that are degenerate with them. Those within 0.3 eV can differ, since a flatter band nearby can outweigh that state.", "The rest of the states lies in shells that aren't named, such as most elements' outer s, or in no orbital, as between the atoms. Most metals' empty p shells aren't projected on, so their neighbours' counts and shares take in part of that weight.", "The remaining notes are on the crystal's structure and ground state.", "The gap in r²SCAN is typically 20 to 30% too narrow, by our tests."], "caution": "The crystal's structure or ground state is in some doubt; see the notes after the results.", "structure": {"cell": {"a": 5.277, "b": 11.955, "c": 8.05, "beta": 100.6}, "sites": [["Mg", "4e", 0.1046, 0.2458, 0.1597], ["Mg", "4e", 0.3396, 0.5779, 0.1162], ["S", "4e", 0.0761, 0.5182, 0.7426], ["S", "4e", 0.5076, 0.1764, -0.0053], ["O", "4e", 0.0428, 0.5996, 0.2595], ["O", "4e", 0.1078, 0.0805, 0.6597], ["O", "4e", 0.2547, 0.2395, 0.925], ["O", "4e", 0.3272, 0.5131, 0.8732], ["O", "4e", 0.2772, 0.7338, 0.9907], ["O", "4e", 0.4604, 0.161, 0.1766]], "relaxed_in": "r²SCAN", "starting_structure": "a calculated one from the Alexandria database"}, "values": {"filled_shells": {"S 3p": {"electrons_per_atom": 2.1, "centre_eV": -5.26, "lower_mark_eV": -7.2, "upper_mark_eV": -0.5}, "O 2p": {"electrons_per_atom": 5.0, "centre_eV": -3.68, "lower_mark_eV": -7.5, "upper_mark_eV": -1.1}}, "shares_within_0.3_eV_of_the_valence_band_top_percent": {"O 2p": 59, "S 3p": 22, "the rest": 19}, "shares_within_0.3_eV_of_the_conduction_band_bottom_percent": {"S 3p": 46, "O 2p": 22, "the rest": 32}, "shares_of_the_highest_filled_state_percent": {"O 2p": 59, "S 3p": 23, "the rest": 19}, "shares_of_the_lowest_empty_state_percent": {"S 3p": 46, "O 2p": 22, "the rest": 32}}, "ground_state": {"method": "r²SCAN", "program": "our DFT code", "energy_above_hull_meV_per_atom": 91, "magnetic_order": "none"}, "notes_on_the_results": {"notes": ["The remaining notes are on the crystal's structure and ground state.", "The crystal's relaxation moved far from the starting structure.", "Another structure of this formula, one from the Materials Project in space group R-3, lies 15 meV per atom below the crystal."]}, "run_times": {"this_property": ["Our DFT code, r²SCAN single point with density of states (40 atoms, 60 k-points, 385-point k-mesh for the density of states): 2.4 min on 16 vCPUs (Intel Xeon)."]}}